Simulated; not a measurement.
{"formula": "Ba3Ag9Zn2", "space_group": "Immm", "property": "electric field gradients and quadrupole couplings", "method": {"name": "r²SCAN", "program": "dft", "known_error": "In our tests on 74 crystals, 83 quadrupole couplings of various elements lay typically 10% from the measured ones, and within 25% four times in five, though small ones can be far off."}, "notes": ["The gradients are for atoms at rest. Vzz is the tensor's principal value of largest size. A coupling is the size of eQVzz/h, for the isotope's tabulated quadrupole moment Q (Stone, IAEA, INDC(NDS)-0833, 2021). A site's number counts its element's sites in the structure's order."], "caution": "Some of these results are doubtful; see the notes after them.", "values": {"sites": {"Ba1": {"Vzz_1e21_V_per_m2": -8.51, "asymmetry": 0.45, "isotope": "137Ba", "quadrupole_coupling_size_MHz": 48.6, "highest_NQR_line_MHz": 25.1}, "Ba2": {"Vzz_1e21_V_per_m2": 6.94, "asymmetry": 0.25, "isotope": "137Ba", "quadrupole_coupling_size_MHz": 39.6, "highest_NQR_line_MHz": 20.0}, "Ag1": {"Vzz_1e21_V_per_m2": -10.9, "asymmetry": 0.24}, "Ag2": {"Vzz_1e21_V_per_m2": 9.24, "asymmetry": 0.42}, "Ag3": {"Vzz_1e21_V_per_m2": 8.45, "asymmetry": 0.33}, "Zn": {"Vzz_1e21_V_per_m2": 5.8, "asymmetry": 0.27, "Vzz_axis": "along b", "isotope": "67Zn", "quadrupole_coupling_size_MHz": 17.1, "highest_NQR_line_MHz": 5.06}}}, "structure": {"cell": {"a": 4.683, "b": 10.814, "c": 13.598}, "sites": [["Ba", "2a", 0, 0, 0], ["Ba", "4i", 0, 0, 0.3099], ["Ag", "2d", 0.5, 0, 0.5], ["Ag", "8l", 0, 0.2809, 0.106], ["Ag", "8l", 0, 0.319, 0.3123], ["Zn", "4h", 0, 0.2393, 0.5]], "relaxed_in": "r²SCAN", "starting_structure": "a calculated one from the Alexandria database"}, "ground_state": {"method": "r²SCAN", "program": "dft", "energy_above_hull_meV_per_atom": 50, "magnetic_order": "none"}, "notes_on_the_results": {"notes": ["At Ba1, Ba2, Ag1, Ag2 and Ag3, a coarser mesh of k-points may change the gradient by up to a quarter, or by 0.04 × 10²¹ V/m² where it is small.", "The remaining notes are on the crystal's structure and ground state.", "The crystal's relaxation moved far from the starting structure."]}, "run_times": {"this_property": ["r²SCAN single point with electric field gradients, 2 runs (14 atoms): 27 s (288 k-points) and 58 s (576 k-points) on 16 vCPUs (Intel Xeon)."]}}